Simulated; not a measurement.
{"material": "amorphous Zr₂Al₂O₇", "defect": "Ti in place of Zr", "method": "These results are calculated by density functional theory, in the hybrid HSE06 unless a key names another functional. The film is modelled by 6 periodic cells, with no surface, which were chosen from 8 for a low energy and a wide gap. First the learned potential PET-MAD-S 1.6 quenched them from the melt at about 60 K/ps, with springs to keep hot anions from pairing. r²SCAN then aged each by keeping whichever of over 100 local disturbances lowered it, and r²SCAN+rVV10 relaxed it to zero stress. Plain r²SCAN then relaxed its atoms once more. Each site is a random Zr atom of a cell. The film only relaxes about the defect, and isn't melted or annealed with it, so an impurity that was there during growth may be bonded otherwise. Our plane-wave PAW DFT code relaxed each charge at fixed volume and spin, first in r²SCAN (500 eV) from distorted starts and from the neighbouring charges' structures, and then in HSE06 (450 eV) from the best of those, at Γ. Spin–orbit coupling and zero-point motion are left out. Charged cells have Kumagai and Oba's correction, and vertical levels that of Gake et al., both in our own code, with the film's dielectric constants from perturbation theory in r²SCAN, at Γ in one to three of its cells.", "known_error": "In our tests, mostly on vacancies, H and main-group guests in oxides and nitrides, a site's thermodynamic level in HSE06 moved by 0.05 eV in VASP at the same structures (root mean square), by 0.2 in a cell four times as large, and by 0.2 with 60% more starts, which moved a mean of six sites by 0.1. Most hardly moved, and a few by 1 eV or more. Those starts moved HSE06's vertical levels by 0.4 eV, and formation energies in both HSE06 and r²SCAN by 0.2, apart from two sites in Si₃N₄. Where we compared them, HSE06's gaps of such cells lay from about 1.5 eV under measured ones (SiO₂ and AlN) to about 1 over (Nb₂O₅), so whether a level near an edge is in a real film's gap isn't settled.", "check_against_measurements": "In HSE06, eleven vertical levels in amorphous oxides were 0.9 eV from measured absorption, photoemission and detrapping energies (root mean square), which misses our bar of 0.6, though an absorption also has the attraction that these leave out. The error in a change was 1.2 eV, against 2.1 for predicting none. HSE06's thermodynamic levels in two silicate glasses failed against redox potentials in melts: under 80% of pairs were in order, and changes were worse than predicting none. A melt compensates each charge and these cells don't, and the errors follow the defect's charge, by about 1 eV for each unit.", "definitions": "A level is the Fermi level at which two relaxed charges are equal in energy, whatever barrier lies between them. A vertical level keeps the atoms of its first charge, and has no attraction between electron and hole. Each method's edges are its own highest filled and lowest empty levels of the same cell with nothing added. They can be tail states, and they and the film's own traps can lie on the miscoordinated atoms that a fast quench leaves. U is the level at which a charge gains an electron less that at which it loses one. It is given only at sites where every carrier is on or beside the defect, and the spin on the Ti changes in both steps with no bond between anions made or broken, so its mean needn't be the difference of the mean levels. A carrier counts as spread if under about half of it lies in a sphere of 15 atoms' volume. So small a cell can't hold a shallow, hydrogen-like state. A state with no unpaired electron is spin-restricted. Each method has its own state of each charge, which is the lowest that it found, except that one with a spread carrier has to be 0.7 eV lower to count, and one with a carrier trapped elsewhere 0.5 eV. Charges that weren't tried can be lower, as the film itself can trap further carriers. A bond is any contact within 0.45 Å of the covalent radii's sum that no third atom bridges at over 80°. Formation energies have the Fermi level at the method's own valence edge, and exchange atoms with ω-Ti and ω-Zr. They leave out what the glass itself gained, where undoing the defect shows a gain. If the Ti held all the change, its formal valence would be the charge plus 4. An atom's spin or share is that in its Voronoi cell.", "charges_tried": ["+1", "0", "−1", "−2"], "site": "2 of 6", "place_angstrom": [7.51, 5.91, 5.24], "bonds_of_the_Zr_that_was_there_in_r2scan": "O at 2.08, O at 2.14, O at 2.16, O at 2.16, O at 2.17, O at 2.18, O at 2.32, O at 2.71 Å", "the_host_cells_atoms_by_number_of_bonds_in_r2scan": {"Al": {"4": 7, "5": 10, "6": 3}, "O": {"2": 1, "3": 44, "4": 24, "5": 1}, "Zr": {"5": 1, "6": 4, "7": 10, "8": 5}}, "structure_before_relaxing_made_from_the_r2scan_host": {"lattice_angstrom": [[10.906, -0.056, -0.169], [-0.057, 10.584, 0.031], [-0.17, 0.031, 10.558]], "positions_angstrom": {"Al1": [3.55, 3.93, 9.39], "Al2": [6.1, 5.06, 1.66], "Al3": [6.37, 8.73, 8.16], "Al4": [2.34, 6.41, 5.36], "Al5": [7.37, 2.56, -0.12], "Al6": [3.26, 8.27, 7.89], "Al7": [9.19, 10.02, 7.3], "Al8": [7.34, 7.09, 10.39], "Al9": [6.21, 3.18, 7.43], "Al10": [3.85, 9.82, 2.45], "Al11": [1.69, 1.82, 9.35], "Al12": [5.55, 7.2, 3.31], "Al13": [10.15, 10.46, 10.35], "Al14": [8.52, 5.2, 7.94], "Al15": [10.39, 1.71, 5.35], "Al16": [9.75, 10.48, 2.83], "Al17": [2.32, 9.44, 0.17], "Al18": [3.51, 9.02, 5.2], "Al19": [0.51, 7.87, 9.12], "Al20": [1.7, 11.08, 6.83], "O21": [8.63, 7.05, 11.61], "O22": [9.28, 9.27, 5.56], "O23": [7.06, 4.76, 7.01], "O24": [3.32, 0.02, 4.25], "O25": [10.43, 8.75, 7.73], "O26": [4.67, 5.93, 2.3], "O27": [8.99, 6.41, 6.73], "O28": [6.18, 1.02, -0.25], "O29": [7.41, 1.8, 1.68], "O30": [6.36, 7.21, 7.3], "O31": [5.49, 0.22, 2.3], "O32": [6.04, 6.27, 0.26], "O33": [1.94, 3.55, 8.69], "O34": [9.99, 4.17, 8.03], "O35": [9.24, 3.93, 2.27], "O36": [2.39, 9.46, 6.8], "O37": [4.09, 9.04, 0.71], "O38": [6.7, 1.2, 4.71], "O39": [6.93, 7.88, 4.49], "O40": [4.21, 8.38, 3.57], "O41": [0.64, 4.02, 0.69], "O42": [9.15, 10.62, 1.08], "O43": [0.5, 9.16, -0.08], "O44": [4.7, 9.33, 8.39], "O45": [0.96, 0.86, 5.25], "O46": [6.14, 3.69, 0.49], "O47": [4.06, 6.75, 8.67], "O48": [0.84, 3.34, 3.15], "O49": [7.54, 2.78, 8.6], "O50": [1.65, 8.02, 4.74], "O51": [10.92, 3.38, 5.59], "O52": [9.26, 1.2, 6.61], "O53": [9.32, 6.59, 4.29], "O54": [0.67, 1.4, 7.9], "O55": [0.88, 6.72, 7.64], "O56": [3.35, 5.02, 0.09], "O57": [2.49, 0.24, 9.57], "O58": [-0.05, 6.53, 10.08], "O59": [3.41, 3.38, 2.35], "O60": [6.54, 8.3, 1.95], "O61": [11.32, 0.77, 2.28], "O62": [11.07, 1.51, 10.19], "O63": [7.11, 5.95, 2.95], "O64": [2.27, 8.2, 9.41], "O65": [4.89, 4.11, 8.3], "O66": [5.38, 5.88, 4.95], "O67": [2.07, 9.42, 2.02], "O68": [2.35, 6.92, 1.37], "O69": [2.64, 5.55, 3.83], "O70": [3.66, 2.33, 10.12], "O71": [8.97, 2.99, 10.47], "O72": [9.2, 0.17, 8.93], "O73": [9.46, 1.5, 3.8], "O74": [3.62, 7.45, 6.23], "O75": [7.02, 8.71, 9.83], "O76": [3.27, 2.56, 4.76], "O77": [5.43, 3.31, 5.74], "O78": [3.28, 1.29, 7.22], "O79": [8.42, 4.11, 4.71], "O80": [0.2, 5.95, 2.46], "O81": [8.19, 5.76, 9.53], "O82": [10.3, 8.76, 2.85], "O83": [5.84, 3.52, 2.98], "O84": [8.05, 9.89, 3.18], "O85": [5.15, 9.82, 5.7], "O86": [5.7, 1.45, 7.48], "O87": [7.44, 9.72, 7.21], "O88": [2.92, 5.02, 6.4], "O89": [0.59, 5.84, 5.43], "O90": [3.26, 0.96, 1.84], "Zr91": [4.24, 4.26, 4.19], "Zr92": [4.08, 6.97, 0.2], "Zr93": [8.42, 7.77, 2.87], "Zr94": [4.92, 5.83, 7.11], "Zr95": [7.63, 2.58, 3.56], "Zr96": [2.12, 1.52, 3.42], "Zr97": [1.18, 7.86, 2.78], "Zr98": [10.49, 2.47, 1.46], "Zr99": [4.69, 1.32, 5.65], "Zr100": [6.97, 10.15, 1.22], "Zr101": [7.13, 9.82, 5.18], "Zr102": [10.48, 7.59, 5.98], "Zr103": [9.57, 2.16, 8.51], "Zr104": [4.47, 0.68, 8.89], "Zr105": [0.96, 4.65, 7.22], "Zr106": [4.93, 2.12, 1.46], "Zr107": [10.36, 4.63, 3.93], "Zr108": [2.13, 4.92, 1.82], "Zr109": [9.77, 5.38, 10.95], "Ti110": [7.51, 5.91, 5.24]}}, "gap_in_hse06_ev": 5.45, "gap_in_r2scan_ev": 4.21, "levels": [{"charges": "+1/0", "above_valence_edge_in_hse06_ev": 0.79, "below_conduction_edge_in_hse06_ev": 4.66, "above_valence_edge_in_r2scan_ev": -0.07, "notes_on_hse06": ["Here the spin changes on the atoms beside the Ti, and hardly on the Ti itself."]}, {"charges": "0/−1", "above_valence_edge_in_hse06_ev": 3.41, "below_conduction_edge_in_hse06_ev": 2.04, "above_valence_edge_in_r2scan_ev": 2.93}, {"charges": "−1/−2", "above_valence_edge_in_hse06_ev": 4.9, "below_conduction_edge_in_hse06_ev": 0.55, "above_valence_edge_in_r2scan_ev": 4.06}], "vertical_levels": [{"from_charge": "+1", "to_charge": "0", "above_valence_edge_in_hse06_ev": 3.13, "below_conduction_edge_in_hse06_ev": 2.31}, {"from_charge": "0", "to_charge": "−1", "above_valence_edge_in_hse06_ev": 4.47, "below_conduction_edge_in_hse06_ev": 0.98}, {"from_charge": "−1", "to_charge": "0", "above_valence_edge_in_hse06_ev": 2.37, "below_conduction_edge_in_hse06_ev": 3.08}, {"from_charge": "−2", "to_charge": "−1", "above_valence_edge_in_hse06_ev": 3.82, "below_conduction_edge_in_hse06_ev": 1.63}], "u_by_charge_in_hse06_ev": {"−1": 1.49}, "states_in_hse06": [{"charge": "+1", "unpaired_electrons": 1, "carriers": "on or beside the defect", "lowest_of_the_charges_tried_at_fermi_levels": "below 0.79 eV", "formation_energy_in_r2scan_ev": 1.52, "correction_included_in_hse06_ev": -0.07, "bonds_of_the_added_Ti": "O at 1.88, O at 1.96, O at 2.02, O at 2.06, O at 2.06, O at 2.08, O at 2.33 Å", "atoms_with_most_spin": [{"atom": "O63", "spin": 0.74, "from_the_added_atom_angstrom": 2.0, "bonds": "Ti at 2.02, Zr at 2.32 Å"}, {"atom": "O26", "spin": 0.2, "from_the_added_atom_angstrom": 3.5, "bonds": "Al at 1.76, Al at 1.77, Zr at 2.26 Å"}], "other_minima": [{"uncorrected_energy_over_this_in_hse06_ev": -0.35, "unpaired_electrons": 1, "carriers": "some trapped elsewhere in the film"}, {"uncorrected_energy_over_this_in_hse06_ev": 0.39, "unpaired_electrons": 1, "carriers": "some trapped elsewhere in the film"}], "unpaired_electrons_tried_in_either_method": [1], "starts": {"HSE06": 4, "r²SCAN": 14}, "largest_force_ev_per_angstrom": 0.045, "relaxed_positions_of_atoms_that_moved_over_0.15_angstrom": {"Al2": [5.19, 4.93, 1.08], "Al3": [6.36, 8.76, 8.32], "Al8": [7.19, 7.1, 10.64], "Al12": [5.67, 7.32, 3.31], "Al17": [2.26, 9.58, 0.12], "O21": [8.6, 6.95, 11.75], "O26": [5.21, 5.76, 2.63], "O27": [8.81, 6.44, 6.7], "O30": [6.26, 7.17, 7.71], "O32": [5.75, 6.38, 0.15], "O35": [9.33, 3.84, 2.36], "O47": [3.73, 6.68, 8.52], "O48": [1.01, 3.33, 3.08], "O50": [1.85, 8.0, 4.54], "O55": [0.71, 6.73, 7.69], "O56": [3.61, 5.08, 0.1], "O59": [3.83, 3.73, 2.06], "O60": [6.66, 8.13, 1.92], "O63": [7.37, 5.74, 3.21], "O64": [2.19, 8.31, 9.34], "O66": [5.63, 5.8, 5.09], "O69": [2.8, 5.48, 3.77], "O75": [7.0, 8.77, 10.0], "O76": [3.36, 2.55, 4.52], "O83": [5.8, 2.98, 3.17], "Zr91": [4.47, 4.24, 4.13], "Zr92": [3.88, 7.22, -0.11], "Zr96": [2.05, 1.39, 3.51], "Zr102": [10.34, 7.56, 6.06], "Ti110": [7.58, 5.71, 5.22]}}, {"charge": "0", "unpaired_electrons": 0, "lowest_of_the_charges_tried_at_fermi_levels": "above 0.79 eV and below 3.41 eV", "formation_energy_in_r2scan_ev": 1.45, "bonds_of_the_added_Ti": "O at 1.88, O at 1.97, O at 2.05, O at 2.06, O at 2.11, O at 2.12, O at 2.12 Å", "other_minima": [{"uncorrected_energy_over_this_in_hse06_ev": 0.06, "unpaired_electrons": 0}, {"uncorrected_energy_over_this_in_hse06_ev": 0.37, "unpaired_electrons": 0}], "unpaired_electrons_tried_in_either_method": [0], "starts": {"HSE06": 3, "r²SCAN": 13}, "largest_force_ev_per_angstrom": 0.034, "relaxed_positions_of_atoms_that_moved_over_0.15_angstrom": {"Al3": [6.39, 8.93, 8.44], "Al5": [7.38, 2.42, 0.25], "Al8": [7.23, 7.0, 10.02], "Al9": [6.24, 3.31, 7.21], "Al14": [8.49, 4.93, 7.82], "O21": [8.46, 6.98, 11.49], "O23": [6.88, 5.07, 6.79], "O27": [8.95, 6.19, 6.61], "O29": [7.37, 1.73, 1.89], "O30": [6.44, 7.21, 8.22], "O34": [10.2, 4.18, 8.13], "O38": [6.72, 1.01, 4.74], "O39": [6.99, 7.72, 4.61], "O49": [7.88, 3.18, 7.89], "O57": [2.56, 0.38, 9.62], "O58": [-0.02, 6.65, 10.19], "O60": [6.48, 8.25, 2.13], "O65": [4.94, 4.2, 8.18], "O70": [3.9, 2.43, 10.13], "O71": [8.84, 2.77, 10.33], "O75": [7.04, 8.86, 10.09], "O77": [5.69, 3.18, 5.5], "O81": [8.25, 5.64, 9.42], "O86": [5.75, 1.6, 7.51], "Zr94": [5.01, 6.03, 7.18], "Zr95": [7.48, 2.53, 3.76], "Zr101": [7.15, 9.66, 5.21], "Zr102": [10.37, 7.45, 6.04], "Zr104": [4.52, 0.83, 8.89], "Ti110": [7.54, 5.79, 5.07]}}, {"charge": "−1", "unpaired_electrons": 1, "carriers": "on or beside the defect", "lowest_of_the_charges_tried_at_fermi_levels": "above 3.41 eV and below 4.90 eV", "formation_energy_in_r2scan_ev": 4.38, "correction_included_in_hse06_ev": 0.2, "bonds_of_the_added_Ti": "O at 2.01, O at 2.04, O at 2.10, O at 2.11, O at 2.14, O at 2.18, O at 2.26 Å", "atoms_with_most_spin": [{"atom": "Ti110", "spin": 0.89}], "unpaired_electrons_tried_in_either_method": [1], "starts": {"HSE06": 1, "r²SCAN": 11}, "largest_force_ev_per_angstrom": 0.02, "relaxed_positions_of_atoms_that_moved_over_0.15_angstrom": {"Al3": [6.39, 8.93, 8.43], "Al5": [7.39, 2.42, 0.26], "Al8": [7.24, 7.01, 10.01], "Al9": [6.24, 3.32, 7.22], "Al14": [8.49, 4.91, 7.85], "O21": [8.47, 7.01, 11.49], "O23": [6.87, 5.07, 6.83], "O27": [9.05, 6.14, 6.69], "O29": [7.37, 1.74, 1.9], "O30": [6.45, 7.21, 8.21], "O34": [10.21, 4.14, 8.16], "O35": [9.29, 3.99, 2.13], "O38": [6.72, 1.01, 4.74], "O49": [7.88, 3.16, 7.9], "O57": [2.56, 0.38, 9.63], "O58": [-0.02, 6.65, 10.18], "O60": [6.47, 8.26, 2.1], "O70": [3.9, 2.43, 10.14], "O71": [8.84, 2.74, 10.32], "O75": [7.04, 8.87, 10.08], "O77": [5.7, 3.18, 5.5], "O81": [8.25, 5.62, 9.44], "O86": [5.75, 1.61, 7.51], "Zr94": [5.01, 6.02, 7.18], "Zr95": [7.48, 2.55, 3.78], "Zr101": [7.15, 9.65, 5.2], "Zr102": [10.34, 7.42, 6.06], "Zr104": [4.52, 0.84, 8.89], "Ti110": [7.51, 5.79, 5.07]}}, {"charge": "−2", "unpaired_electrons": 2, "carriers": "on or beside the defect", "lowest_of_the_charges_tried_at_fermi_levels": "above 4.90 eV", "formation_energy_in_r2scan_ev": 8.44, "correction_included_in_hse06_ev": 0.61, "bonds_of_the_added_Ti": "O at 2.13, O at 2.14, O at 2.17, O at 2.21, O at 2.26, O at 2.27, O at 2.47 Å", "atoms_with_most_spin": [{"atom": "Ti110", "spin": 1.63}], "unpaired_electrons_tried_in_either_method": [0, 2], "starts": {"HSE06": 1, "r²SCAN": 15}, "largest_force_ev_per_angstrom": 0.024, "relaxed_positions_of_atoms_that_moved_over_0.15_angstrom": {"Al2": [6.26, 5.23, 1.25], "Al8": [7.33, 7.32, 10.69], "Al12": [5.35, 7.06, 3.66], "Al14": [8.5, 5.27, 8.08], "O21": [9.03, 7.65, 11.42], "O23": [7.05, 4.8, 7.16], "O26": [5.17, 5.71, 2.53], "O27": [9.12, 6.42, 6.9], "O31": [5.53, 0.08, 2.23], "O32": [5.87, 6.46, 0.03], "O35": [9.26, 3.66, 2.43], "O38": [6.77, 1.08, 4.78], "O39": [6.87, 7.76, 4.28], "O41": [0.55, 4.15, 0.73], "O47": [3.88, 6.68, 8.56], "O60": [6.83, 8.23, 1.65], "O63": [7.86, 5.81, 1.7], "O69": [2.78, 5.53, 3.8], "O73": [9.45, 1.37, 3.93], "O81": [8.15, 5.92, 9.65], "O82": [10.36, 8.81, 3.01], "O83": [5.77, 3.05, 3.14], "Zr91": [4.39, 4.18, 4.15], "Zr92": [3.92, 7.02, 0.01], "Zr107": [10.19, 4.66, 4.01], "Zr109": [9.68, 5.63, 11.06], "Ti110": [7.54, 6.05, 5.51]}}]}